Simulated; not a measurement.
{"material": "amorphous C₅₅H₄₅ at 2.090 g/cm³", "nominal_atomic_percent": {"C": 55.0, "H": 45.0}, "how_its_cells_were_made": "Learned potentials (NEPs) cooled 6 melts of about 147 atoms (starting temperature 4000 K) at 8.8 to 140 K/ps, at the stated density. Of several coolings of each, the amorphous one of lowest energy was annealed by the learned potential PET-MAD. The amorphous ones were 6 from NEP89. VASP, in r²SCAN+rVV10 without spin, then relaxed each glass's atoms at 0 K. Springs hindered gas molecules from forming while it was hot. The density is an input. So fast a quench leaves far more dangling bonds than a real film has, and the composition may really crystallise or unmix.", "cell": "Number 6 of 6. One cell's values scatter about the glass's.", "atoms_in_the_cell": {"C": 81, "H": 66}, "structure": {"method": "A learned potential's quench, last relaxed in r²SCAN+rVV10 by our DFT code.", "cubic_cell_side_angstrom": 9.382, "positions_angstrom": {"C": [[4.93, 3.7, 1.43], [2.53, 2.25, 8.03], [2.96, 4.9, 2.16], [1.38, 5.84, 8.38], [6.18, 2.01, 3.91], [0.31, 6.65, 7.7], [0.57, 2.77, 6.39], [6.47, 0.85, 8.36], [5.59, 2.44, 6.71], [6.98, 5.66, 6.71], [1.33, 7.41, 4.22], [1.53, 3.73, 3.68], [5.22, 3.43, 5.58], [8.7, 9.22, 6.78], [2.97, 2.51, 2.06], [3.97, 4.13, 6.08], [8.14, 4.63, 2.74], [0.44, 5.12, 5.6], [7.85, 1.01, 6.34], [1.83, 0.4, 6.52], [3.63, 5.43, 5.38], [4.93, 6.08, 1.53], [4.5, 6.58, 5.25], [5.69, 8.05, 9.17], [6.31, 6.05, 1.81], [6.92, 6.57, 5.54], [9.11, 7.27, 1.41], [0.06, 2.69, 0.92], [5.17, 3.22, 7.92], [4.25, 4.89, 1.64], [4.14, 7.88, 5.74], [9.35, 0.27, 0.82], [1.19, 4.97, 4.28], [2.33, 6.1, 2.46], [6.31, 3.68, 1.39], [8.23, 2.89, 0.05], [8.26, 4.3, 8.92], [0.62, 9.02, 5.98], [2.45, 3.7, 2.62], [1.99, 8.39, 1.48], [1.69, 4.58, 7.66], [3.38, 7.84, 7.04], [4.22, 2.51, 1.41], [6.15, 1.54, 0.26], [9.27, 1.47, 1.77], [6.28, 8.91, 8.25], [6.82, 7.33, 2.4], [5.77, 6.44, 4.54], [2.27, 1.34, 2.15], [8.28, 7.48, 2.68], [0.94, 1.39, 2.84], [8.31, 1.49, 4.99], [0.43, 6.5, 6.22], [1.36, 1.71, 7.22], [5.89, 7.61, 3.57], [6.92, 2.59, 0.7], [4.64, 8.32, 0.61], [1.04, 4.16, 6.57], [4.81, 1.38, 0.84], [2.79, 0.73, 5.39], [6.04, 0.65, 3.34], [5.07, 9.02, 5.36], [0.88, 2.48, 3.92], [2.79, 7.22, 1.74], [4.1, 7.21, 1.31], [3.7, 9.07, 4.85], [5.01, 2.85, 4.22], [2.72, 3.72, 8.26], [6.95, 4.84, 1.9], [6.81, 1.53, 7.06], [4.06, 4.19, 7.6], [0.65, 8.41, 1.26], [0.2, 2.26, 5.06], [7.3, 2.41, 4.49], [2.63, 9.02, 7.54], [4.48, 5.5, 8.18], [1.54, 6.18, 3.63], [4.05, 0.2, 0.89], [0.81, 7.59, 5.5], [6.14, 8.88, 4.31], [2.76, 0.22, 1.49]], "H": [[2.25, 1.13, 4.56], [0.94, 2.59, 0.29], [4.81, 2.59, 8.69], [8.99, 2.84, 6.91], [5.79, 5.49, 4.01], [8.34, 0.03, 0.48], [5.99, 7.02, 9.09], [4.08, 7.63, 7.82], [7.12, 8.86, 4.77], [3.72, 5.96, 8.78], [2.23, 6.47, 8.62], [5.33, 5.36, 8.82], [8.29, 1.51, 2.25], [2.52, 1.75, 8.99], [8.66, 4.97, 0.29], [6.61, 8.11, 1.67], [4.82, 1.68, 6.6], [5.3, 0.28, 6.17], [8.44, 8.49, 3.05], [0.62, 1.38, 7.95], [7.16, 6.24, 7.61], [3.4, 0.28, 7.96], [6.03, 3.74, 8.3], [1.05, 5.49, 9.36], [2.03, 8.7, 8.39], [3.43, 1.9, 7.55], [3.12, 3.48, 5.83], [7.28, 4.67, 8.68], [2.73, 6.98, 6.96], [3.39, 1.55, 5.75], [6.56, 8.43, 7.33], [8.64, 6.84, 3.46], [6.76, 0.51, 2.54], [8.73, 6.38, 8.11], [9.06, 5.08, 2.4], [4.91, 7.73, 3.13], [8.31, 3.58, 2.89], [0.46, 0.11, 5.03], [3.57, 8.82, 3.81], [5.06, 0.57, 2.89], [8.39, 0.66, 4.29], [7.75, 4.91, 6.64], [4.77, 6.18, 7.41], [0.47, 7.68, 7.97], [3.5, 5.14, 4.33], [6.07, 5.14, 6.87], [0.26, 3.57, 1.51], [8.85, 9.24, 7.85], [6.8, 7.57, 5.93], [0.53, 0.61, 9.34], [2.8, 3.93, 9.32], [8.32, 2.2, 8.6], [8.44, 7.24, 0.55], [2.68, 5.75, 5.77], [4.11, 2.25, 4.17], [0.78, 0.43, 3.34], [6.0, 4.17, 5.48], [1.65, 8.28, 3.68], [8.14, 8.31, 6.61], [0.27, 6.33, 1.45], [4.85, 3.68, 3.53], [7.86, 6.59, 5.0], [8.9, 4.36, 8.06], [7.93, 5.04, 3.72], [8.81, 4.76, 5.38], [7.38, 3.39, 4.92]]}}, "density": {"method": "It's an input.", "g_per_cm3": 2.09}, "pressure": {"method": "The static pressure at that density, in r²SCAN+rVV10 by our DFT code.", "known_error": "It was within 1.5 GPa of VASP's in 19 films. It depends on the quench, and isn't a prediction of a deposited film's stress.", "caution": "Some of these results are doubtful; see the notes after them.", "gpa": 17.3, "notes_on_the_results": {"caution": ["At this density the quenched network is strongly compressed, so the values below aren't those of a film that is free of stress."]}}, "thermal_conductivity": {"method": "Calculated by the harmonic theory of Allen and Feldman, in r²SCAN+rVV10 without spin, by our plane-wave PAW DFT code. That relaxed the cell's atoms again at its volume, to 0.003 eV/Å, and found its force constants by perturbation theory, at 500 eV and the k-point (¼, ¼, ¼). They were interpolated to 4×4×4 wavevectors. The long-ranged forces of the Born charges are left out in this cell, where the filled and empty levels at that k-point, which may be a defect's, lie within 0.5 eV, and the levels there are smeared by 0.05 eV. A mode's diffusivity sums its couplings to the others by the heat flux, and we gave that sum's delta function a Gaussian's standard deviation of 2.6 meV, which is four spacings of the lower half of the modes. The modes have Bose–Einstein statistics, and the structure is frozen at every temperature. Anharmonicity, the long free paths of sound waves, any electrons' heat and a film's interfaces are left out.", "known_error": "It failed its check, and can read far too low. For 17 films of silicon nitride, silicon and carbon at room temperature, it gave a median 0.7 of the measured value, and 0.4 to 1.0 for eight in ten. It told them apart no better than one constant does. Hydrogenated silicon came out at a third of the measured value, and a bulk diamond-like carbon at under a tenth. Three carbon films read 0.8 to 1.5 at room temperature, and 0.4 to 0.9 at 100 K.", "cautions": ["Some of these results are doubtful; see the notes after them."], "at_300_k_w_per_m_k": 1.3, "along_x_y_and_z_at_300_k_w_per_m_k": [1.23, 1.88, 0.79], "by_temperature_w_per_m_k": {"100 K": 0.393, "150 K": 0.663, "200 K": 0.907, "250 K": 1.12, "300 K": 1.3, "400 K": 1.58, "500 K": 1.78, "600 K": 1.92}, "notes_on_the_results": {"cautions": ["In this cell, halving or doubling the Gaussian changes the value at 100 K by 18%."]}}, "run_times": ["r²SCAN+rVV10 relaxation, perturbation theory and Allen–Feldman sums in our DFT code (147 atoms): 547 s on 16 vCPUs (AMD EPYC)."]}